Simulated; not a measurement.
{"formula": "LaHfCo", "space_group": "P4/nmm", "property": "relaxed structure and formation energy", "method": {"name": "r²SCAN", "program": "dft", "known_error": "On alloys and other crystals with few anions or none in our tests, it missed measured formation enthalpies by 0.05 eV per atom and volumes by 1.5% on average. Its competing phases and elements may have used any of our builds. Put on one zero, their energies agreed within 0.13 meV per atom in nine of ten, but about one magnetic run in fifty ended in another state."}, "notes": ["A learned potential took the relaxation's first steps, and DFT finished it. No distortion of lower symmetry was looked for, except any that an order of spins or orbitals brings, so the crystal may be unstable against one.", "The values with spin–orbit coupling rest on a further run, with no atom moved. All the others leave it out.", "The hull is built from a list of measured and predicted phases of these elements, in the same method. Most of those were relaxed by a learned potential and then loosely by DFT, which in a few left the potential's cell as it was.", "In our tests the cohesive energies of 22 transition metals missed by 0.4 eV per atom on average, and a compound carries its elements' errors in proportion.", "The states at the Fermi level are averaged over about 0.1 eV.", "The formation energy is relative to double hcp La, hcp Hf and ferromagnetic fcc Co (lower in r²SCAN than its usual form).", "Our list of phases has no other structure of this formula, so none was compared.", "r²SCAN puts the magnetic metals Cr, Fe and Co too low in energy beside many of their compounds, so one that has been made can seem unstable, most of all where that element is among its competing phases. In our tests, the formation energies of CoSb, Co₂P, Zr₂Co, HfCo₂, FeGe, FeSi and Cr₃Si lay about 0.1 to 0.2 eV per atom above measured ones, but those of Pt's alloys with Cr or Fe (CrPt₃, FePt, FePt₃ and Fe₃Pt) lay about as far below."], "values": {"formation_energy_eV_per_atom": -0.133, "energy_above_hull_meV_per_atom": 142, "cohesive_energy_eV_per_atom": 5.14, "band_gap_eV": 0.0, "states_at_fermi_level_per_eV_per_atom": 0.93, "unenhanced_sommerfeld_coefficient_mJ_per_K2_per_mol_of_atoms": 2.2, "density_g_per_cm3": 9.58, "volume_Å3_per_atom": 21.75, "magnetic_order": "none", "formation_energy_with_spin_orbit_eV_per_atom": -0.139, "band_gap_with_spin_orbit_eV": 0.0, "states_at_fermi_level_with_spin_orbit_per_eV_per_atom": 0.93, "dimensions_of_bonding": 3, "is_polar": false, "nearest_neighbours_Å": {"La–Co": 2.55, "Hf–Co": 2.6}, "neighbours": {"La": "1 Co at 2.55 Å, 4 Hf at 3.37 Å and 4 La at 3.48 Å [4 more Co at 3.45 Å]", "Hf": "4 Co at 2.60 Å, 4 Hf at 3.22 Å and 4 La at 3.37 Å [distorted cuboctahedron]", "Co": "1 La at 2.55 Å and 4 Hf at 2.60 Å"}, "lowest_mixture_of_other_formulas": [{"formula": "HfCo", "space_group": "Pm-3m", "share_of_atoms": 0.667, "formation_energy_eV_per_atom": -0.412, "structure_is_from": "the Materials Project"}, {"formula": "La", "share_of_atoms": 0.333}], "energy_above_that_mixture_meV_per_atom": 142}, "structure": {"origin_choice": 2, "cell": {"a": 4.56, "c": 6.275}, "sites": [["La", "2c", 0.25, 0.25, 0.3947], ["Hf", "2a", 0.75, 0.25, 0], ["Co", "2c", 0.25, 0.25, 0.8009]], "relaxed_in": "r²SCAN", "before_relaxation": {"source": "a calculated one from the Alexandria database", "space_group": "P4/nmm", "origin_choice": 2, "cell": {"a": 4.561, "c": 6.402}, "sites": [["La", "2c", 0.25, 0.25, 0.3906], ["Hf", "2a", 0.75, 0.25, 0], ["Co", "2c", 0.25, 0.25, 0.8052]]}}, "notes_on_the_results": {"notes": ["No lower state came from starting with parallel or opposed spins."]}, "run_times": {"relaxation_and_ground_state": ["The learned potential PET-OMat, first guess at the structure, which DFT may not use (6 atoms): 8 s on 4 vCPUs (AMD EPYC).", "r²SCAN single point, 16 runs: from 9 s (6 atoms, 360 k-points, light settings) to 50 s (12 atoms, 196 k-points, spin-polarised, light settings) on 4 vCPUs (AMD EPYC), summing to 5.9 min.", "r²SCAN single point, 2 runs (12 atoms, spin-polarised, light settings): 10 s (200 k-points) and 17 s (180 k-points) on 16 vCPUs (AMD EPYC).", "r²SCAN relaxation (6 atoms, 256 k-points, 7 steps): 26 s on 4 vCPUs (AMD EPYC).", "r²SCAN relaxation (6 atoms, 640 k-points, 6 steps): 12 s on 16 vCPUs (AMD EPYC).", "r²SCAN single point with band energies (6 atoms, 360 k-points, bands at 165 k-points): 19 s on 4 vCPUs (AMD EPYC).", "r²SCAN single point with density of states (6 atoms, 245 k-points, 1,960-point k-mesh for the density of states): 17 s on 4 vCPUs (AMD EPYC).", "r²SCAN+SOC single point with density of states (6 atoms, 245 k-points, 1,960-point k-mesh for the density of states): 25 s on 16 vCPUs (AMD EPYC).", "Together these used 45 vCPU-minutes."]}}